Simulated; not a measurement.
{"formula": "CsTc2F11", "space_group": "Ibam", "property": "Bader charges", "method": {"name": "r²SCAN, with Bader's analysis of the density", "program": "our DFT code", "known_error": "In our tests on over 100 crystals, our DFT code's and VASP's mean charges of an element differed by 0.01 e in the median, and by about 0.3 e at most, in perchlorates, where our DFT code's match a calculation with all the electrons."}, "notes": ["Sites are numbered by element in the order of the structure's list, and are given only where an element's atoms differ by 0.05 e or more.", "A Bader charge is not an oxidation state: in a salt it's usually smaller, and in an alloy it also counts how the atoms share the space.", "Our own script averages the atoms' charges, and gives any maximum of the density on a bond between two like atoms of a non-metal or metalloid to those atoms.", "The remaining notes are on the crystal's structure and ground state.", "r²SCAN can choose the wrong magnetic order, or give one to a crystal that really has none."], "caution": "The crystal's structure or ground state is in some doubt; see the notes after the results.", "structure": {"cell": {"a": 9.274, "b": 10.35, "c": 10.736}, "sites": [["Cs", "4a", 0, 0, 0.25], ["Tc", "8j", 0.094, 0.3254, 0], ["F", "4d", 0.5, 0, 0], ["F", "8j", 0.3274, 0.6587, 0], ["F", "16k", -0.0335, 0.2744, 0.1225], ["F", "16k", 0.2203, 0.3842, 0.121]], "relaxed_in": "r²SCAN", "starting_structure": "a calculated one from the Alexandria database"}, "values": {"mean_charges_e": {"Cs": 0.97, "Tc": 2.72, "F": -0.58}, "charges_of_unlike_sites_e": {"F1": -0.67, "F2": -0.59, "F3": -0.57, "F4": -0.57}, "mean_basin_volumes_Å3": {"Cs": 37.4, "Tc": 9.3, "F": 16.2}}, "ground_state": {"method": "r²SCAN", "program": "our DFT code", "energy_above_hull_meV_per_atom": 0, "magnetic_order": "antiferromagnetic"}, "notes_on_the_results": {"notes": ["The basins leave out 9% of the cell, where the density is under 0.001 electrons per bohr³.", "The remaining notes are on the crystal's structure and ground state.", "The crystal's relaxation moved far from the starting structure.", "Without a U, the gap in r²SCAN of a compound with moments on an open d shell can be several times too narrow."]}, "run_times": {"this_property": ["Our DFT code, r²SCAN single point with Bader charges (28 atoms, 72 k-points, spin-polarised): 31 s on 16 vCPUs (AMD EPYC)."]}}